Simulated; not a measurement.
{"formula": "Ba2ZnSi2O7", "space_group": "C2/c", "property": "point defect", "of": {"defect": "Si on Zn's site"}, "method": {"name": "HSE06 supercell at one k-point, with the atoms held where r²SCAN left them after a search in PBEsol, and corrected for its size", "program": "VASP 6.6.1, with our DFT code for the band gap and the permittivities, and pydefect 0.10.1 for the correction"}, "notes": ["Charges from +2 to 0 were calculated, in a supercell of 72 atoms whose images lie 9.6 Å apart. There, at one mean-value k-point, away from Γ, VASP relaxed eleven defect structures with PBEsol, and then, with r²SCAN, the best at each charge that the defect held. A relaxation stops, often at its first step in the second functional, once it is predicted to gain under 4 meV more in the first or 8 meV in the second, and that gain is counted. One that runs out of steps may have up to 50 meV left. The size correction (after Kumagai and Oba) uses a static permittivity of 7.6 to 9.8 by axis.", "Only the nearest neighbours are listed, so longer bonds may be left out.", "The remaining notes are on the crystal's structure and ground state.", "The gap in r²SCAN is typically 20 to 30% too narrow, by our tests."], "caution": "Some of these results are doubtful; see the notes after them.", "values": {"host_band_gap_eV": 5.92, "stable_charges": [2, 0], "further_charges_may_be_stable": true, "transition_levels": [{"charges": "+2/0", "above_valence_band_eV": 4.67, "below_conduction_band_eV": 1.24}]}, "structure": {"cell": {"a": 8.44, "b": 10.74, "c": 8.448, "beta": 111.07}, "sites": [["Ba", "8f", 0.2263, 0.0424, 0.4738], ["Zn", "4e", 0, 0.7416, 0.25], ["Si", "8f", 0.1141, 0.2816, 0.1371], ["O", "4e", 0, 0.3333, 0.25], ["O", "8f", 0.0286, 0.3525, 0.9555], ["O", "8f", 0.1093, 0.1323, 0.1322], ["O", "8f", 0.199, 0.1573, 0.7649]], "relaxed_in": "r²SCAN", "starting_structure": "a measured one from the Crystallography Open Database"}, "ground_state": {"method": "r²SCAN", "program": "our DFT code", "energy_above_hull_meV_per_atom": 0, "magnetic_order": "none"}, "notes_on_the_results": {"notes": ["VASP then ran HSE06 on three of the defect's structures and on the perfect cell, with the atoms held. Those are the states that were stable in r²SCAN or might become so, and the hybrid hasn't tested any other charge. The valence-band top is the perfect cell's highest level, moved by r²SCAN's step from its k-point to the true top, and the gap of 5.9 eV is HSE06's by our DFT code.", "As the Fermi level rises through the gap, the defect's charge goes from +2 to 0. (+2/0) lies 4.67 eV above the valence-band top and 1.24 eV below the conduction-band bottom. It takes more than one electron at once (negative U), and there the charge +1 lies 0.42 eV higher. No negative state was found to be stable in the gap.", "Counting from the valence-band top, the study from r²SCAN's energies, in the same gap, has (+2/0) at 4.68 eV.", "At a charge of +2, it has 4 O at 1.64 Å, where Zn had 4 O at 1.96 Å. At a charge of 0, it has 4 O at 1.77 to 1.93 Å, where Zn had 4 O at 1.96 Å, and lies 0.5 Å off the site, and 4 O atoms have moved 0.6 to 0.8 Å off their sites.", "No run was made at a negative charge, since the search stops where PBEsol shows no level of the defect's own for more electrons, so such a state isn't ruled out.", "HSE06 often makes so wide a gap too narrow, by a few tenths of an eV or, in the widest, by over 2 eV, so levels may lie further from one edge or both than is given, and one just inside the true gap may be missed."], "on_the_method": {"known_error": "This sort of defect wasn't checked systematically, but donors' levels deeper than 0.1 eV were 0.3 eV from measured ones on average, and anion vacancies' 0.5 eV."}}, "run_times": {"this_property": ["Our DFT code, r²SCAN single point (24 atoms, 30 k-points): 13 s on 4 vCPUs (AMD EPYC).", "Our DFT code, HSE06 single point with band energies (24 atoms, 18 k-points, bands at 1 k-point): 77 s on 16 vCPUs (AMD EPYC).", "Our DFT code, r²SCAN single point with band energies (24 atoms, 63 k-points, bands at 4 k-points): 9 s on 16 vCPUs (AMD EPYC).", "Our DFT code, r²SCAN DFPT Γ-point phonons, permittivity and Born charges with their ground state (24 atoms, 30 k-points, further k-points of its own for the field's response): 55 s on 16 vCPUs (Intel Xeon).", "pydefect, finite-size charge corrections, 10 runs: 3 s each on 4 vCPUs (AMD EPYC), summing to 30 s.", "Its runs, timed or not, include those on the perfect crystal, and the semilocal search for the defect's structures."]}}